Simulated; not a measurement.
{"series": "Guests making the same hops into vacancies of amorphous Ti₄₇N₃₃O₂₀, in which only the guest changes", "guest": "Ge", "host": "amorphous Ti₄₇N₃₃O₂₀", "what": "One Ge atom on a site of Ti, hopping into a vacancy of that site's element beside it. A real glass needn't diffuse by vacancies, which can close up, above all when it's warm.", "method": "Plane-wave PAW DFT in our DFT code, in neutral cells at the host's own lattice, with a Gaussian smearing of 0.1 eV and no vibrational terms. r²SCAN relaxed the atoms to about 0.025 eV/Å, and ran climbing-image elastic bands to 0.06, at the one k-point (¼, ¼, ¼) and without the program's default test that a top has only one unstable direction. Its energies are single points with a search for lower electronic states, on a shifted 2×2×2 mesh, with a smooth cutoff centred on 540 eV, and are extrapolated to no smearing. PBEsol and RPBE have the same structures, scaled to the host's volume in that functional, with no relaxation or search of their own, so a very low barrier can come out negative. They start from r²SCAN's state, or for a foreign guest from V to Ni afresh, with a moment on it.", "search": "The learned potential PET-MAD-S 1.6 tried 24 random vacancies, each with up to three of its nearest like atoms. 20 stayed open at both ends of a hop with a barrier, and each took its easiest such hop. r²SCAN ran 12 of them for the host's own atom, and these are among those that it confirmed. So they aren't a fair sample of all its sites, and probably favour that atom over a guest. A guest starts from that atom's band. The potential also relaxed three bowed paths for it, and r²SCAN ran the lowest that went another way, if that was about as low. Other neighbours' hops, and the vacancy's way back round the guest, weren't tried.", "definitions": "The substitution energy is that of exchanging a host atom for the guest, with both elements as reservoirs. It and the binding count from any lower state to which the host relaxed once its atom was put back (host_settled_by_eV). A vacancy's formation energy is against its own element too. The binding is positive where the guest makes the vacancy cheaper to form. The barrier is the path's top over its start. The activation over the host's own atom is the guest's barrier, less that atom's on the same hop and less the binding. An element's reference is its crystal, relaxed in each functional: diamond-type Ge; hexagonal close-packed Ti. A rate is (kT/h) exp(−barrier/kT), with that prefactor assumed, for a guest that is already at the start. It ignores the hop back, and so is no rate of diffusion. Neighbours lie within 0.45 Å of the sum of the two covalent radii. Charges and volumes are Bader's, and are null where the program warned of unstable basins at or beside the guest, and for Be, whose charges proved erratic. Moments are Hirshfeld's, and in a host that is otherwise no magnet a small one on the cell alone may be an artefact. atoms_near lists those within 3.6 Å of the guest, by their x, y and z from it in Å. band is at the one k-point, and gives each image's distance of the guest from its start in Å, and its energy in eV. Of the other bands, an unfinished one was usually stopped as too high, so its top is no saddle, and one to no well ends under 0.05 eV below its top. band's_warnings are the program's own codes. estimated_change_at_a_relaxed_volume_eV comes from the pressures and the bulk modulus, and isn't included in any value.", "lab_check": "This sort of host hasn't been checked. In metallic glasses, changes between guests in the main method's mean activation over the host's own atom missed those in measured activation energies of diffusion by 105% of their size.", "known_errors": "Sites differ, and one guest's barriers in one host scatter by a median 60% of their mean. A missed path leaves a barrier too high. Twice as many bowed paths from another seed moved 48 barriers by a mean of 0.000 eV (0.0% of their mean size). Going from the one k-point to the mesh moved 1309 barriers of voids and vacancies by a mean of 0.05 eV (5% of their mean size), and a 3×3×3 mesh then moved 16 voids' barriers by a mean of 0.02 eV (1% of their mean size). VASP's r²SCAN, on the same structures, differed from 23 barriers by a mean of 0.005 eV (0.5% of their mean size). The test of a top's order left 13 voids' barriers unchanged, 12 of them in metallic glasses. Three more, in trial cells of nitrides, gave no comparison, as the repeat found a lower start. No larger cell was tried.", "the_host": {"cells": "3 periodic cells with no surface, chosen from four or five for a low energy and no strong Bragg peak, though so small a cell can be partly ordered or demixed. Learned potentials quenched them from the melt (NEP89, under 1 GPa, at about 400 K/ps; PET-MAD-S 1.6 at about 700 K/ps), with springs to keep hot anions from pairing. The learned PET-MAD-S 1.6 annealed each briefly and kept whichever of 400 or more local disturbances, swaps of unlike atoms among them, lowered it, and r²SCAN relaxed it to about zero stress. Such a glass can still settle further, and a deposited film can be more porous, less pure or crystalline.", "atoms_in_a_cell": {"N": 40, "O": 24, "Ti": 56}, "in_r²SCAN_without_spin": {"density_g_cm3": 4.66, "one_cell's_rough_bulk_modulus_GPa": 180, "states_at_the_Fermi_level_per_eV_and_atom": 0.39, "mean_Bader_charges_e": {"N": -1.72, "O": -1.32, "Ti": 1.79}}}, "over_the_hops": {"on_Ti_sites": {"substitution_energy_eV": {"count": 4, "mean": {"r²SCAN": 4.75, "PBEsol": 4.54, "RPBE": 4.33}, "r²SCAN's_range": [4.39, 5.13], "r²SCAN's_standard_error": 0.17, "methods'_agreement_beyond_0.05_eV": {"on_each_member's_sign": {"agree": 4, "disagree": 0}, "on_each_pair's_order": {"agree": 6, "disagree": 0}}}, "binding_to_the_vacancy_eV": {"count": 3, "mean": {"r²SCAN": 0.18, "PBEsol": 0.18, "RPBE": 0.17}, "r²SCAN's_range": [-0.16, 0.49], "r²SCAN's_standard_error": 0.19, "methods'_agreement_beyond_0.05_eV": {"on_each_member's_sign": {"agree": 3, "disagree": 0}, "on_each_pair's_order": {"agree": 2, "disagree": 0, "too_close_to_tell": 1}}}, "barrier_eV": {"count": 3, "mean": {"r²SCAN": 0.56, "PBEsol": 0.55, "RPBE": 0.59}, "r²SCAN's_range": [0.16, 0.81], "r²SCAN's_standard_error": 0.21, "methods'_agreement_beyond_0.05_eV": {"on_each_member's_sign": {"agree": 3, "disagree": 0}, "on_each_pair's_order": {"agree": 2, "disagree": 0, "too_close_to_tell": 1}}}, "activation_over_the_host's_own_atom_eV": {"count": 3, "mean": {"r²SCAN": -0.55, "PBEsol": -0.72, "RPBE": -0.56}, "r²SCAN's_range": [-0.77, -0.27], "r²SCAN's_standard_error": 0.15, "methods'_agreement_beyond_0.05_eV": {"on_each_member's_sign": {"agree": 3, "disagree": 0}, "on_each_pair's_order": {"agree": 3, "disagree": 0}}}}}, "hops": [{"hop": 1, "cell": 1, "between_sites_of": "Ti", "barrier_eV": {"r²SCAN": 0.72, "PBEsol": 0.77, "RPBE": 0.68}, "end_over_start_eV": {"r²SCAN": 0.37, "PBEsol": 0.37, "RPBE": 0.31}, "substitution_energy_eV": {"r²SCAN": 4.39, "PBEsol": 4.14, "RPBE": 3.87}, "binding_to_the_vacancy_eV": {"r²SCAN": -0.16, "PBEsol": -0.3, "RPBE": -0.18}, "activation_over_the_host's_own_atom_eV": {"r²SCAN": -0.27, "PBEsol": -0.29, "RPBE": -0.29}, "barrier_of_the_host's_own_atom_eV": {"r²SCAN": 1.15, "PBEsol": 1.36, "RPBE": 1.15}, "vacancy's_formation_energy_with_no_guest_eV": {"r²SCAN": 2.46, "PBEsol": 2.42, "RPBE": 1.74}, "log10_of_the_hop's_rate_per_s": {"100 °C": {"r²SCAN": 3.2, "PBEsol": 2.5, "RPBE": 3.8, "spread": 1.3}, "400 °C": {"r²SCAN": 7.8, "PBEsol": 7.4, "RPBE": 8.1, "spread": 0.7}}, "in_r²SCAN": {"with_no_vacancy": {"distance_from_the_site_Å": 0.4, "neighbours": {"N": {"count": 2, "shortest_Å": 1.93, "mean_Å": 1.97}, "Ti": {"count": 7, "shortest_Å": 2.75, "mean_Å": 2.94}}, "charge_e": 0.49, "volume_Å³": 16.9, "moment_μB": 0.0, "cell's_moment_μB": 0.5}, "at_the_start": {"neighbours": {"N": {"count": 2, "shortest_Å": 1.94, "mean_Å": 2.0}, "Ti": {"count": 8, "shortest_Å": 2.68, "mean_Å": 2.96}}, "charge_e": 0.48, "volume_Å³": 17.0, "moment_μB": 0.0, "cell's_moment_μB": 0.6, "atoms_near": "N -1.80 -0.02 0.72; N -0.10 -1.94 -0.66; O 2.21 -1.23 0.49; N 1.35 -0.43 -2.28; Ti 0.06 1.31 -2.34; Ti -1.08 -0.92 2.44; Ti 0.85 -2.45 1.13; Ti -2.02 -2.00 0.04; O 0.91 2.54 -0.99; Ti -2.61 0.53 -1.12; Ti -0.51 -1.56 -2.71; Ti -0.51 1.83 2.58; Ti 2.02 -2.08 -1.42; N 1.58 1.61 2.46; Ti 1.72 2.90 0.64; N -1.86 2.31 -1.81; O 0.70 -1.76 2.93; N -0.13 3.35 1.28"}, "at_the_top": {"neighbours": {"N": {"count": 2, "shortest_Å": 2.02, "mean_Å": 2.05}, "Ti": {"count": 3, "shortest_Å": 2.57, "mean_Å": 2.61}}, "charge_e": 0.46, "volume_Å³": 19.2, "moment_μB": 0.0, "cell's_moment_μB": 0.5}, "moving_most_across_the_top": "the guest", "at_the_end": {"neighbours": {"N": {"count": 1, "shortest_Å": 2.04, "mean_Å": 2.04}, "O": {"count": 1, "shortest_Å": 1.93, "mean_Å": 1.93}, "Ti": {"count": 3, "shortest_Å": 2.63, "mean_Å": 2.87}}, "charge_e": 0.86, "volume_Å³": 16.6, "moment_μB": 0.0}, "jump_Å": 3.21, "neighbours_left_behind": 9, "other_atoms_that_moved_over_1_Å": [], "band": [[0.0, 0.0], [0.0, 0.08], [0.3, 0.22], [1.4, 0.81], [2.3, 0.22], [2.6, 0.14], [2.8, 0.3], [3.1, 0.67], [3.3, 0.55], [3.2, 0.41]], "band's_warnings": ["neb_end_point"], "other_bands'_tops_eV": ["0.92"], "moved_with_spin": false, "rise_in_the_cell's_pressure_from_start_to_top_GPa": 1.07, "estimated_change_at_a_relaxed_volume_eV": {"barrier": -0.09}}}, {"hop": 2, "cell": 1, "between_sites_of": "Ti", "doubts": ["Some of these results are doubtful; see the notes after them."], "barrier_eV": {"r²SCAN": 0.16, "PBEsol": 0.11, "RPBE": 0.15}, "substitution_energy_eV": {"r²SCAN": 4.53, "PBEsol": 4.38, "RPBE": 4.14}, "binding_to_the_vacancy_eV": {"r²SCAN": 0.21, "PBEsol": 0.41, "RPBE": 0.24}, "activation_over_the_host's_own_atom_eV": {"r²SCAN": -0.77, "PBEsol": -1.1, "RPBE": -0.84}, "barrier_of_the_host's_own_atom_eV": {"r²SCAN": 0.71, "PBEsol": 0.8, "RPBE": 0.75}, "vacancy's_formation_energy_with_no_guest_eV": {"r²SCAN": 2.74, "PBEsol": 3.13, "RPBE": 2.19}, "log10_of_the_hop's_rate_per_s": {"100 °C": {"r²SCAN": 10.8, "PBEsol": 11.5, "RPBE": 10.8, "spread": 0.7}, "400 °C": {"r²SCAN": 12.0, "PBEsol": 12.4, "RPBE": 12.0, "spread": 0.4}}, "in_r²SCAN": {"with_no_vacancy": {"distance_from_the_site_Å": 0.5, "neighbours": {"N": {"count": 2, "shortest_Å": 1.97, "mean_Å": 2.04}, "Ti": {"count": 7, "shortest_Å": 2.53, "mean_Å": 2.81}}, "charge_e": 0.44, "volume_Å³": 14.6, "moment_μB": 0.0, "cell's_moment_μB": 0.3}, "at_the_start": {"neighbours": {"N": {"count": 3, "shortest_Å": 1.93, "mean_Å": 1.99}, "Ti": {"count": 5, "shortest_Å": 2.75, "mean_Å": 2.89}}, "charge_e": 1.16, "volume_Å³": 12.5, "moment_μB": 0.0, "cell's_moment_μB": 0.5}, "at_the_top": {"neighbours": {"N": {"count": 2, "shortest_Å": 1.89, "mean_Å": 1.9}, "Ti": {"count": 6, "shortest_Å": 2.67, "mean_Å": 2.97}}, "charge_e": 1.03, "volume_Å³": 14.5, "moment_μB": 0.0, "cell's_moment_μB": 0.1}, "moving_most_across_the_top": "the guest", "jump_Å": 1.86, "neighbours_left_behind": 2, "other_atoms_that_moved_over_1_Å": [], "band": [[0.0, 0.0], [0.4, 0.17], [1.3, -0.36], [1.8, -0.83], [1.8, -0.93], [1.8, -0.54], [1.8, -0.74], [1.8, -0.56], [1.9, -0.62]], "band's_warnings": ["neb_end_point"], "moved_with_spin": false, "rise_in_the_cell's_pressure_from_start_to_top_GPa": -0.15, "estimated_change_at_a_relaxed_volume_eV": {"barrier": 0.01}}, "notes_on_the_results": {"doubts": ["Between its ends the band dips 0.3 eV below both, so the barrier isn't that of leaving the lowest state on the way."]}}, {"hop": 3, "cell": 2, "between_sites_of": "Ti", "no_barrier": "From both sites the guest relaxed to within 1 Å of one place, so it makes no hop between them.", "no_binding": "The guest's places with and without the vacancy are 1.6 Å apart, so the difference between two sites might count as binding.", "doubts": ["At the start, the guest lies over 1 Å from its place in the hop of the host's own atom."], "substitution_energy_eV": {"r²SCAN": 5.13, "PBEsol": 4.87, "RPBE": 4.75}, "barrier_of_the_host's_own_atom_eV": {"r²SCAN": 0.88, "PBEsol": 0.92, "RPBE": 0.84}, "vacancy's_formation_energy_with_no_guest_eV": {"r²SCAN": 2.26, "PBEsol": 2.71, "RPBE": 1.71}, "in_r²SCAN": {"with_no_vacancy": {"distance_from_the_site_Å": 0.2, "neighbours": {"N": {"count": 3, "shortest_Å": 1.85, "mean_Å": 1.87}, "O": {"count": 1, "shortest_Å": 1.86, "mean_Å": 1.86}, "Ti": {"count": 7, "shortest_Å": 2.61, "mean_Å": 2.97}}, "charge_e": 1.95, "volume_Å³": 8.5, "moment_μB": 0.0, "cell's_moment_μB": 0.4}, "at_the_start": {"neighbours": {"N": {"count": 4, "shortest_Å": 1.91, "mean_Å": 2.08}, "Ti": {"count": 7, "shortest_Å": 2.76, "mean_Å": 2.92}}, "charge_e": 1.03, "volume_Å³": 13.5, "moment_μB": 0.0, "cell's_moment_μB": 1.1}}}, {"hop": 4, "cell": 3, "between_sites_of": "Ti", "barrier_eV": {"r²SCAN": 0.81, "PBEsol": 0.78, "RPBE": 0.93}, "end_over_start_eV": {"r²SCAN": 0.15, "PBEsol": 0.23, "RPBE": 0.45}, "substitution_energy_eV": {"r²SCAN": 4.96, "PBEsol": 4.79, "RPBE": 4.56}, "binding_to_the_vacancy_eV": {"r²SCAN": 0.49, "PBEsol": 0.44, "RPBE": 0.45}, "activation_over_the_host's_own_atom_eV": {"r²SCAN": -0.62, "PBEsol": -0.76, "RPBE": -0.56}, "barrier_of_the_host's_own_atom_eV": {"r²SCAN": 0.94, "PBEsol": 1.1, "RPBE": 1.04}, "vacancy's_formation_energy_with_no_guest_eV": {"r²SCAN": 1.98, "PBEsol": 2.32, "RPBE": 1.37}, "log10_of_the_hop's_rate_per_s": {"100 °C": {"r²SCAN": 1.9, "PBEsol": 2.4, "RPBE": 0.3, "spread": 2.1}, "400 °C": {"r²SCAN": 7.0, "PBEsol": 7.3, "RPBE": 6.2, "spread": 1.1}}, "in_r²SCAN": {"with_no_vacancy": {"distance_from_the_site_Å": 0.4, "neighbours": {"N": {"count": 3, "shortest_Å": 1.9, "mean_Å": 1.93}, "Ti": {"count": 8, "shortest_Å": 2.48, "mean_Å": 2.87}}, "charge_e": 1.21, "volume_Å³": 10.5, "moment_μB": 0.0}, "at_the_start": {"neighbours": {"N": {"count": 3, "shortest_Å": 1.87, "mean_Å": 1.92}, "Ti": {"count": 7, "shortest_Å": 2.59, "mean_Å": 2.86}}, "charge_e": 1.23, "volume_Å³": 11.3, "moment_μB": 0.0, "cell's_moment_μB": 0.7, "atoms_near": "N 1.68 -0.01 -0.81; N 0.23 -1.66 0.91; N -1.73 -0.08 -0.95; Ti -0.34 2.27 1.20; N 0.41 2.58 -0.71; N 1.49 1.50 1.72; Ti -1.39 1.79 -1.52; Ti 2.21 -1.73 0.11; Ti -2.04 -2.00 -0.46; N -1.16 0.91 2.56; Ti 2.20 1.98 -0.15; Ti -2.71 0.57 1.07; Ti -1.11 -1.28 2.55; O -2.15 2.28 0.27; N -2.68 -1.47 1.40; O -0.90 -2.55 -2.01; O -0.61 1.10 -3.19"}, "at_the_top": {"neighbours": {"N": {"count": 3, "shortest_Å": 1.79, "mean_Å": 1.84}, "Ti": {"count": 3, "shortest_Å": 2.67, "mean_Å": 2.82}}, "charge_e": 1.79, "volume_Å³": 10.9, "moment_μB": 0.0, "cell's_moment_μB": 1.1}, "moving_most_across_the_top": "the guest", "at_the_end": {"neighbours": {"N": {"count": 2, "shortest_Å": 1.8, "mean_Å": 1.82}, "O": {"count": 2, "shortest_Å": 1.83, "mean_Å": 1.83}, "Ti": {"count": 5, "shortest_Å": 2.82, "mean_Å": 3.03}}, "charge_e": 2.21, "volume_Å³": 8.0, "moment_μB": 0.0, "cell's_moment_μB": 0.4}, "jump_Å": 1.61, "neighbours_left_behind": 5, "other_atoms_that_moved_over_1_Å": ["O 1.1"], "band": [[0.0, 0.0], [0.2, 0.1], [1.0, 0.8], [1.6, 0.45], [1.9, 0.36], [1.6, 0.5], [1.8, 0.58], [1.7, 0.35], [1.6, 0.19]], "moved_with_spin": false, "rise_in_the_cell's_pressure_from_start_to_top_GPa": -0.49, "estimated_change_at_a_relaxed_volume_eV": {"barrier": 0.01}}}], "run_times": ["r²SCAN relaxations and elastic bands in our DFT code, for a hop into a vacancy, 4 runs (119 atoms): 23 to 35 s each on one H200.", "searches for lower electronic states, and single points in r²SCAN, PBEsol and RPBE, in our DFT code, 7 runs (119 to 120 atoms): 40 to 218 s each on one H200.", "a search for paths on the learned potential PET-MAD-S 1.6, 4 runs (119 atoms): 67 to 874 s each on 4 vCPUs (AMD EPYC).", "r²SCAN relaxations and elastic bands in our DFT code, for a hop into a vacancy, 4 runs (119 atoms): 21 to 79 s each on one H100.", "searches for lower electronic states, and single points in r²SCAN, PBEsol and RPBE, in our DFT code, 8 runs (119 to 120 atoms): 45 to 244 s each on one H100.", "r²SCAN relaxations in our DFT code, of a guest on the host's site, 4 runs (120 atoms): 136 to 216 s each on 8 vCPUs (AMD EPYC 9755).", "r²SCAN relaxation of an element's crystal in our DFT code, 2 runs (2 atoms): 15 to 16 s each on 8 vCPUs (AMD EPYC, Intel Xeon).", "PBEsol relaxation of an element's crystal in our DFT code, 2 runs (2 atoms): 11 to 12 s each on 8 vCPUs (AMD EPYC).", "RPBE relaxation of an element's crystal in our DFT code, 2 runs (2 atoms): 12 to 30 s each on 8 vCPUs (AMD EPYC, Intel Xeon)."]}